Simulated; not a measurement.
{"formula": "HfTaTe4", "space_group": "P2/m", "property": "plasma frequency and Fermi velocity", "method": {"name": "r²SCAN+rVV10", "program": "The DFT code and BoltzTraP2 26.3.1", "known_error": "In our tests on 28 metals, its plasma frequencies missed the measured ones by 13% in the median and were mostly too high, most of all in the magnets Fe and FeSn, at 1.7 and 2.6 times the measured."}, "notes": ["BoltzTraP2 interpolated the bands from 846 irreducible k-points. The sums over the Fermi surface are at 300 K, without spin–orbit coupling. The plasma frequency is Drude's, unscreened. All electrons are taken to have one mean free path λ, which isn't calculated. Correlations that make electrons heavier are left out."], "structure": {"cell": {"a": 6.619, "b": 3.815, "c": 7.339, "beta": 107.4}, "sites": [["Hf", "1a", 0, 0, 0], ["Ta", "1e", 0.5, 0.5, 0], ["Te", "2m", 0.2547, 0, 0.7474], ["Te", "2n", 0.2578, 0.5, 0.2563]], "relaxed_in": "r²SCAN+rVV10", "starting_structure": "a calculated one from the Alexandria database"}, "values": {"plasma_frequency_eV": 3.55, "rms_fermi_velocity_1e5_m_per_s": 5.6, "resistivity_times_mean_free_path_1e-16_ohm_m2": 22.7, "lowest_plasma_frequency_eV": 1.04, "highest_plasma_frequency_eV": 4.34, "resistivity_times_mean_free_path_along_best_axis_1e-16_ohm_m2": 15.5, "resistivity_times_mean_free_path_along_worst_axis_1e-16_ohm_m2": 231}, "ground_state": {"method": "r²SCAN+rVV10", "program": "dft", "energy_above_hull_meV_per_atom": 54, "magnetic_order": "none"}, "notes_on_the_results": {"notes": ["The plasma frequency is 4.34 eV along a, 4.22 along b and 1.04 normal to the ab plane, with a root mean square of 3.55. On their own k-mesh, these sums have 0.45 states per eV and atom at the Fermi level.", "The resistivity times λ is 15.5 × 10⁻¹⁶ Ω m² along b, 15.7 along a and 231 normal to the ab plane, with a harmonic mean of 22.7."]}, "run_times": {"this_property": ["r²SCAN+rVV10 single point with band energies, 5 runs (6 atoms, 240 k-points): from 11 s (bands at 121 k-points) to 18 s (bands at 846 k-points) on 16 vCPUs (AMD EPYC), summing to 72 s.", "BoltzTraP2, band interpolation and Boltzmann transport, 3 runs (6 atoms, 5 bands): from 3 s (121 irreducible k-points) to 5 s (846 irreducible k-points) on 4 vCPUs (Intel Xeon), summing to 11 s.", "Together these used 20 vCPU-minutes."]}}